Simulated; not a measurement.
{"formula": "CaAu4In5", "space_group": "C2/m", "property": "relaxed structure and formation energy", "method": {"name": "r²SCAN", "program": "dft", "known_error": "On alloys and other crystals with few anions or none in our tests, it missed measured formation enthalpies by 0.05 eV per atom and volumes by 1.5% on average. Its competing phases and elements may have used any of our builds. Put on one zero, their energies agreed within 0.13 meV per atom in nine of ten, but about one magnetic run in fifty ended in another state."}, "notes": ["DFT took every step of the relaxation. No distortion of lower symmetry was looked for, except any that an order of spins or orbitals brings, so the crystal may be unstable against one.", "The values with spin–orbit coupling rest on a further run, with no atom moved. All the others leave it out.", "The hull is built from a list of measured and predicted phases of these elements, in the same method. Most of those were relaxed by a learned potential and then loosely by DFT, which in a few left the potential's cell as it was.", "In our tests the cohesive energies of 22 transition metals missed by 0.4 eV per atom on average, and a compound carries its elements' errors in proportion.", "The states at the Fermi level are averaged over about 0.1 eV.", "A label such as Au1 counts that element's sites, in the structure's order.", "The formation energy is relative to fcc Ca, fcc Au and tetragonal In.", "Our list of phases has no other structure of this formula, so none was compared."], "structure": {"cell": {"a": 14.064, "b": 4.731, "c": 7.041, "beta": 94.5}, "sites": [["Ca", "2a", 0, 0, 0], ["Au", "4i", 0.1715, 0, 0.7525], ["Au", "4i", 0.4776, 0, 0.738], ["In", "2c", 0, 0, 0.5], ["In", "4i", 0.3205, 0, 0.4823], ["In", "4i", 0.3328, 0, 0.0121]], "relaxed_in": "r²SCAN", "before_relaxation": {"source": "a calculated one from the Alexandria database", "space_group": "C2/m", "cell": {"a": 14.54, "b": 4.784, "c": 6.992, "beta": 92.85}, "sites": [["Ca", "2a", 0, 0, 0], ["Au", "4i", 0.172, 0, 0.7526], ["Au", "4i", 0.4777, 0, 0.7365], ["In", "2c", 0, 0, 0.5], ["In", "4i", 0.3226, 0, 0.4852], ["In", "4i", 0.3325, 0, 0.0078]]}}, "values": {"formation_energy_eV_per_atom": -0.379, "energy_above_hull_meV_per_atom": 80, "cohesive_energy_eV_per_atom": 3.16, "band_gap_eV": 0.0, "states_at_fermi_level_per_eV_per_atom": 0.36, "unenhanced_sommerfeld_coefficient_mJ_per_K2_per_mol_of_atoms": 0.85, "density_g_per_cm3": 9.97, "volume_Å3_per_atom": 23.35, "magnetic_order": "none", "formation_energy_with_spin_orbit_eV_per_atom": -0.384, "band_gap_with_spin_orbit_eV": 0.0, "states_at_fermi_level_with_spin_orbit_per_eV_per_atom": 0.36, "dimensions_of_bonding": 3, "is_polar": false, "nearest_neighbours_Å": {"Au–In": 2.74, "Ca–Au": 3.0}, "neighbours": {"Ca": "6 Au (4 at 3.00 and 2 at 3.08 Å) and 6 In (4 at 3.34 and 2 at 3.52 Å)", "Au1": "7 In at 2.80 to 2.94 Å and 1 Ca at 3.08 Å", "Au2": "6 In at 2.74 to 3.34 Å and 2 Ca at 3.00 Å", "In1": "6 Au (2 at 2.88 and 4 at 2.93 Å), 4 In at 3.46 Å and 2 Ca at 3.52 Å", "In2": "5 Au (4 at 2.74 to 2.94 and 1 at 3.34 Å) and 5 In (2 at 3.11, 1 at 3.33 and 2 at 3.46 Å)", "In3": "5 Au at 2.80 to 3.08 Å, 3 In (2 at 3.31 and 1 at 3.33 Å) and 2 Ca at 3.34 Å"}, "shortest_distances_of_other_pairs_Å": {"Au–Au": 3.46}, "lowest_mixture_of_other_formulas": [{"formula": "AuIn2", "space_group": "Fm-3m", "share_of_atoms": 0.565, "formation_energy_eV_per_atom": -0.312, "structure_is_from": "the Materials Project"}, {"formula": "Ca4Au10In3", "space_group": "Cmce", "share_of_atoms": 0.262, "formation_energy_eV_per_atom": -0.668, "structure_is_from": "the Materials Project"}, {"formula": "Ca2Au3In4", "space_group": "Pnma", "share_of_atoms": 0.173, "formation_energy_eV_per_atom": -0.626, "structure_is_from": "the Materials Project"}], "energy_above_that_mixture_meV_per_atom": 80}, "notes_on_the_results": {"notes": ["No lower state came from starting with parallel spins."]}, "run_times": {"relaxation_and_ground_state": ["The learned potential PET-MAD, first guess at the structure, which DFT may not use (10 atoms): 18 s on 4 vCPUs (AMD EPYC).", "r²SCAN single point, 4 runs (10 atoms): from 17 s (128 k-points, light settings) to 22 s (50 k-points, spin-polarised) on 4 vCPUs (Intel Xeon), summing to 78 s.", "r²SCAN single point, 6 runs (10 atoms): from 5 s (128 k-points, spin-polarised, light settings) to 24 s (432 k-points) on 16 vCPUs, summing to 71 s.", "r²SCAN relaxation, 5 runs (10 atoms): from 12 s (72 k-points, 4 steps) to 43 s (432 k-points, 7 steps) on 16 vCPUs, summing to 2.2 min.", "r²SCAN single point with band energies (10 atoms, 192 k-points, bands at 284 k-points): 24 s on 16 vCPUs (Intel Xeon).", "r²SCAN single point with density of states (10 atoms, 72 k-points, 576-point k-mesh for the density of states): 18 s on 16 vCPUs (Intel Xeon).", "r²SCAN+SOC single point with density of states (10 atoms, 72 k-points, 576-point k-mesh for the density of states): 23 s on 16 vCPUs (AMD EPYC).", "Together these used 78 vCPU-minutes."]}}